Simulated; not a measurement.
{"formula": "CuInCr4Se8", "space_group": "F-43m", "property": "dielectric response", "method": {"name": "r²SCAN+U (U = 1 eV on Cr) finite displacements for the vibrations and the Born charges, by forces and Berry phases, and HSE06 perturbation theory for the electronic permittivity, at 0 K, in its magnetic order", "program": "dft", "known_error": "In our tests of this method on magnetic insulators in which HSE06 gave a value, most of them with a U, the electronic permittivity was typically 5% from the measured one (12 crystals, whose mean errors reached 10%), and the static one typically 7% (15, many measured at room temperature, whose mean errors reached 21%)."}, "notes": ["Perturbation theory here doesn't take r²SCAN with spin, so the electronic permittivity is HSE06's, on the same structure.", "The indices and the reflectance, at normal incidence, hold well below the gap and above the vibrations, and the polarisability is by Clausius and Mossotti's relation.", "Tensors have x along a and y in the plane of a and b, and a Born tensor is that of the atom at its site's listed position, with a row for each direction of the field. An element's sites are numbered in the structure's order.", "The listed frequencies are harmonic, at Γ and transverse, with each degenerate set given once. Stability away from Γ wasn't calculated.", "The static permittivity is for a cell that keeps its shape, so it leaves out any part from a piezoelectric strain.", "The remaining notes are on the crystal's structure and ground state.", "r²SCAN can choose the wrong magnetic order, or give one to a crystal that really has none."], "caution": "Some of these results are doubtful; see the notes after them.", "structure": {"cell": {"a": 10.637}, "sites": [["Cu", "4a", 0, 0, 0], ["In", "4c", 0.25, 0.25, 0.25], ["Cr", "16e", 0.6295, 0.6295, 0.6295], ["Se", "16e", 0.3892, 0.3892, 0.3892], ["Se", "16e", 0.8667, 0.8667, 0.8667]], "relaxed_in": "r²SCAN", "starting_structure": "a calculated one from the Materials Project"}, "values": {"static_permittivity": 11.6, "electronic_permittivity": 9.75, "ionic_permittivity": 1.8, "refractive_index": 3.12, "principal_refractive_indices": [3.123, 3.123, 3.123], "birefringence": 0.0, "reflectance_below_the_gap": 0.265, "electronic_polarisability_Å3_per_formula_unit": 53.9, "static_permittivity_tensor": [[11.6, 0, 0], [0, 11.6, 0], [0, 0, 11.6]], "electronic_permittivity_tensor": [[9.75, 0, 0], [0, 9.75, 0], [0, 0, 9.75]], "born_charges_e": [{"site": "Cu", "mean": 0.74}, {"site": "In", "mean": 3.1}, {"site": "Cr", "mean": 1.87, "tensor": [[1.87, 0.61, 0.61], [0.61, 1.87, 0.61], [0.61, 0.61, 1.87]]}, {"site": "Se1", "mean": -1.8, "tensor": [[-1.8, -0.18, -0.18], [-0.18, -1.8, -0.18], [-0.18, -0.18, -1.8]]}, {"site": "Se2", "mean": -1.02, "tensor": [[-1.02, 0.13, 0.13], [0.13, -1.02, 0.13], [0.13, 0.13, -1.02]]}], "infrared_active_frequencies_cm-1": [87, 95, 159, 176, 227, 265, 285], "permittivity_that_each_adds": [0.21, 0.06, 0.0, 0.1, 0.17, 1.21, 0.06], "other_optical_frequencies_cm-1": [94, 139, 146, 148, 202, 231, 233, 240, 292], "highest_polar_longitudinal_frequency_cm-1": 288}, "ground_state": {"method": "r²SCAN", "program": "dft", "energy_above_hull_meV_per_atom": 0, "magnetic_order": "ferromagnetic"}, "notes_on_the_results": {"notes": ["In r²SCAN the gap is under 0.3 eV, so the crystal was relaxed again in r²SCAN+U, with a U of 1 eV on Cr. These results are for that crystal, and the structure that is given is the one from which it began. The new cell is 0.8% larger, and its gap on the k-mesh is 0.30 eV.", "Of the 1.80 that the ions add to the mean permittivity, 1.21 comes from the vibration at 265 cm⁻¹ (kinetic energy 75% Cr and 24% Se), 0.21 from that at 87 cm⁻¹ (49% In and 41% Se) and 0.17 from that at 227 cm⁻¹ (66% Se and 30% In). The polar vibrations' mean frequency, weighted by what each adds and taken over inverse squares, is 176 cm⁻¹.", "The lowest optical vibration's kinetic energy is 49% In and 41% Se, and the highest one's 91% Cr.", "Where the gap without exact exchange is narrow or closed, as it is here, HSE06's electronic permittivity can be far off.", "A comparison in PBEsol, with a U of 2.8 eV on Cr, on the crystal relaxed again, gave no result. In PBEsol+U the crystal has no gap, so it screens a steady field completely. That relaxation, and any run in PBEsol with phonons or Berry phases, count in this record's times, but not in its values.", "The remaining notes are on the crystal's structure and ground state.", "The gap depends on the magnetic order: on the k-points of the final runs in r²SCAN, an order with opposed spins at +7.5 meV per Cr has a gap about 0.6 eV wider than the given order's.", "Calculated moments can open a gap as narrow as this crystal's in one that is really a metal, as r²SCAN's do in TaSe₂, though a real gap may also be wider."]}, "run_times": {"this_property": ["r²SCAN+U single point, 14 runs (14 atoms, spin-polarised): from 10 s (16 k-points, light settings) to 35 s (3×3×3 k-mesh) on 4 vCPUs (AMD EPYC), summing to 5.2 min.", "r²SCAN+U search for the lowest filling of the orbitals, 2 runs (14 atoms, 2×2×2 k-mesh, spin-polarised, light settings): 14 to 15 s each on 4 vCPUs (AMD EPYC).", "r²SCAN+U relaxation (14 atoms, 4×4×4 k-mesh, spin-polarised, 4 steps): 17 s on 16 vCPUs (AMD EPYC).", "r²SCAN+U single point with band energies (14 atoms, 5×5×5 k-mesh, bands at 33 k-points, spin-polarised): 19 s on 16 vCPUs (AMD EPYC).", "r²SCAN+U single point with band energies, 2 runs (14 atoms, 5×5×5 k-mesh, bands at 2 k-points, spin-polarised): 29 s each on 4 vCPUs (AMD EPYC).", "r²SCAN+U finite-difference Γ-point phonons with their ground state (14 atoms, 5×5×5 k-mesh, spin-polarised): 4.6 min on 16 vCPUs (AMD EPYC).", "r²SCAN+U single point with Berry-phase polarisation, 9 runs (14 atoms, 5×5×5 k-mesh, spin-polarised): 54 s to 2.4 min each on 16 vCPUs, summing to 18 min.", "HSE06 single point (14 atoms, 3×3×3 k-mesh, spin-polarised): 1.9 min on 16 vCPUs (AMD EPYC).", "HSE06 DFPT permittivity and Born charges with their ground state (14 atoms, 3×3×3 k-mesh, 6×6×6 k-mesh for the field's response in a reduced basis, 2×2×2 k-mesh for the exact exchange in that response, spin-polarised): 20 min on 32 vCPUs (AMD EPYC).", "PBEsol+U single point, 13 runs (14 atoms, spin-polarised): from 7 s (16 k-points, light settings) to 39 s (7×7×7 k-mesh) on 4 vCPUs (AMD EPYC), summing to 4.2 min.", "PBEsol+U search for the lowest filling of the orbitals, 2 runs (14 atoms, 2×2×2 k-mesh, spin-polarised, light settings): 9 to 10 s each on 4 vCPUs (AMD EPYC).", "PBEsol+U relaxation (14 atoms, 5×5×5 k-mesh, spin-polarised, 6 steps): 21 s on 16 vCPUs (AMD EPYC).", "PBEsol+U single point with band energies, 2 runs (14 atoms, 7×7×7 k-mesh, spin-polarised): 29 s (bands at 47 k-points) and 72 s (bands at 108 k-points) on 16 vCPUs.", "PBEsol+U single point with band energies, 2 runs (14 atoms, 7×7×7 k-mesh, spin-polarised): 35 s (bands at 2 k-points) and 51 s (bands at 9 k-points) on 4 vCPUs (AMD EPYC).", "Together these used 19 vCPU-hours."]}}